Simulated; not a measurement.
{"formula": "ZnCl6", "space_group": "P-1", "property": "spin–orbit splittings at the band edges", "method": {"name": "r²SCAN with spin–orbit coupling", "program": "dft", "known_error": "In our tests on 11 semiconductors with no atom heavier than tellurium, r²SCAN's split-off energies were typically 5% under the measured ones (in Carrier and Wei, arXiv:cond-mat/0403409), while its gaps are usually too narrow, and its spin splittings have had only one test against measurement (Sakano et al., arXiv:1205.3005)."}, "notes": ["The bands, and so the gap, were made self-consistent with spin–orbit coupling, with no atom moved.", "The crystal has an inversion, which with time reversal keeps every level twofold, so no band's spins are split.", "Coordinates of k are in the reciprocal axes of the conventional cell.", "The remaining notes are on the crystal's structure and ground state.", "The gap of a halide in r²SCAN+rVV10 is typically 25 to 35% too narrow, by our tests."], "caution": "The crystal's structure or ground state is in some doubt; see the notes after the results.", "structure": {"cell": {"a": 3.521, "b": 6.489, "c": 7.265, "alpha": 94.3, "beta": 94.43, "gamma": 88.8}, "sites": [["Zn", "1a", 0, 0, 0], ["Cl", "2i", 0.2123, 0.742, 0.4478], ["Cl", "2i", 0.0097, 0.3352, 0.8137], ["Cl", "2i", 0.4823, 0.8415, 0.8172]], "relaxed_in": "r²SCAN+rVV10", "starting_structure": "a calculated one from the Open Quantum Materials Database"}, "values": {"r²SCAN_gap_without_the_coupling_eV": 2.34, "r²SCAN_gap_with_the_coupling_eV": 2.34, "valence_top_at": "near k = (0.11, 0.14, −0.19)", "conduction_bottom_at": "zone-boundary point k = (0, 0, 0.5)", "valence_spin_splitting_meV": 0, "valence_spin_splitting_coefficient_α_eV_Å": 0, "conduction_spin_splitting_meV": 0, "conduction_spin_splitting_coefficient_α_eV_Å": 0}, "ground_state": {"method": "r²SCAN+rVV10", "program": "dft", "energy_above_hull_meV_per_atom": 53, "magnetic_order": "none"}, "notes_on_the_results": {"notes": ["Without the coupling, neither edge is a threefold level that lies clear of the other bands, so no split-off energy is given.", "The remaining notes are on the crystal's structure and ground state.", "The crystal's relaxation moved far from the starting structure."]}, "run_times": {"this_property": ["r²SCAN single point, 2 runs (7 atoms): 9 s (63 k-points) and 26 s (252 k-points) on 4 vCPUs (Intel Xeon).", "r²SCAN single point with band energies (7 atoms, 63 k-points, bands at 200 k-points): 10 s on 16 vCPUs (Intel Xeon).", "r²SCAN single point with band energies, 2 runs (7 atoms, 63 k-points): 13 s (bands at 30 k-points) and 16 s (bands at 104 k-points) on 4 vCPUs (Intel Xeon).", "r²SCAN+SOC single point with band energies (7 atoms, 63 k-points, with a search for the band edges over many further k-points): 11 s on 16 vCPUs (Intel Xeon).", "Together these used 9.9 vCPU-minutes."]}}